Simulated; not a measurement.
{"formula": "CuMnCrS4", "space_group": "Imma", "property": "Raman spectrum", "method": {"name": "harmonic modes at Γ, from force constants by displacements in r²SCAN", "program": "The DFT code, with our own scripts for the modes and their symmetries", "known_error": "In our tests on 8 metals, half of 23 measured Raman lines were met within 2.1%, but three were 13 to 15% off."}, "notes": ["Only a few kinds of bond are examined in naming a mode's motion, so it may also stretch others.", "The lines' areas aren't calculated.", "Scattering by magnons is left out.", "The k-points can move a metal's low modes far: in our tests a denser mesh raised one by half in one metal, and made a large imaginary one real in another.", "The remaining notes are on the crystal's structure and ground state.", "Without a U, r²SCAN can turn an insulating sulfide or selenide with moments into a metal, as r²SCAN did GaV₄S₈ in our tests, though most such metals had no gap in HSE06 either.", "r²SCAN can give a metal moments that are too large, or that the real one lacks, and can choose the wrong order."], "caution": "Some of these results are doubtful; see the notes after them.", "structure": {"cell": {"a": 6.982, "b": 6.958, "c": 9.808}, "sites": [["Cu", "4e", 0, 0.25, 0.6218], ["Mn", "4c", 0.25, 0.25, 0.25], ["Cr", "4a", 0, 0, 0], ["S", "8h", 0, 0.0161, 0.2442], ["S", "8i", 0.2339, 0.25, 0.0091]], "relaxed_in": "r²SCAN", "starting_structure": "a calculated one from the Alexandria database"}, "values": {"lines_allowed_by_symmetry": 15, "strongest_line_cm-1": null, "strongest_line_percent_of_area": null, "strongest_line_efficiency_1e-9_per_cm_per_sr": null, "total_efficiency_1e-9_per_cm_per_sr": null, "lines": [{"frequency_cm-1": 120, "symmetry": "B3g", "kinetic_energy_and_motion": "Cu 92%"}, {"frequency_cm-1": 126, "symmetry": "Ag", "kinetic_energy_and_motion": "Cu 91%"}, {"frequency_cm-1": 130, "symmetry": "B2g", "kinetic_energy_and_motion": "Cu 89%"}, {"frequency_cm-1": 223, "symmetry": "B2g", "kinetic_energy_and_motion": "S 99%; stretches Mn–S"}, {"frequency_cm-1": 225, "symmetry": "B1g", "kinetic_energy_and_motion": "S 100%; stretches Mn–S"}, {"frequency_cm-1": 237, "symmetry": "B3g", "kinetic_energy_and_motion": "S 99%"}, {"frequency_cm-1": 238, "symmetry": "Ag", "kinetic_energy_and_motion": "S 100%"}, {"frequency_cm-1": 256, "symmetry": "B1g", "kinetic_energy_and_motion": "S 100%"}, {"frequency_cm-1": 269, "symmetry": "B2g", "kinetic_energy_and_motion": "S 97%"}, {"frequency_cm-1": 279, "symmetry": "Ag", "kinetic_energy_and_motion": "S 96%"}, {"frequency_cm-1": 280, "symmetry": "B3g", "kinetic_energy_and_motion": "S 95%"}, {"frequency_cm-1": 323, "symmetry": "Ag", "kinetic_energy_and_motion": "S 95%; stretches Cu–S"}, {"frequency_cm-1": 332, "symmetry": "B2g", "kinetic_energy_and_motion": "S 93%; stretches Cu–S"}, {"frequency_cm-1": 333, "symmetry": "B3g", "kinetic_energy_and_motion": "S 98%"}, {"frequency_cm-1": 380, "symmetry": "Ag", "kinetic_energy_and_motion": "S 100%; stretches Cu–S"}], "optical_modes_by_where_symmetry_allows_them": {"Raman": "5Ag + 2B1g + 4B2g + 4B3g", "infrared": "8B1u + 6B2u + 6B3u", "neither Raman nor infrared": "4Au"}}, "ground_state": {"method": "r²SCAN", "program": "dft", "energy_above_hull_meV_per_atom": 0, "magnetic_order": "ferromagnetic"}, "notes_on_the_results": {"notes": ["In r²SCAN the crystal has no gap, so any laser would be in resonance.", "A separate calculation of its harmonic spectrum, by frozen waves, found no imaginary mode at its own wavevectors."]}, "run_times": {"this_property": ["r²SCAN finite-difference Γ-point phonons with their ground state (14 atoms, 7×7×7 k-mesh, spin-polarised): 26 min on 16 vCPUs (Intel Xeon)."]}}